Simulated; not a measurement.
{"property": "formation energy and charge levels of a defect in a 2D semiconductor or insulator", "host": "monolayer MoS₂ (2H)", "formula": "MoS2", "defect": "Zr on a site of Mo beside a vacancy on a site of S", "symbol": "Zr_Mo–v_S", "series": ["Atoms on a site of Mo, beside a vacancy on a site of S, in monolayer MoS₂, with what is put in changing", "Monolayers with Zr on the site of a cation beside a vacancy on the site of an anion, with the host changing"], "method": "Plane-wave PAW DFT in our DFT code, on a free-standing monolayer that repeats only in its plane, with no symmetry and no vibrations. r²SCAN+rVV10 made 69 rough relaxations in a cell of 48 sites at one k-point, from different sites, remade bonds, random moves and net spins, and from the lowest neutral shapes among 120 relaxations in the learned potential PET-MAD and in another. r²SCAN+rVV10 relaxed the lowest few at each charge in the main cell of 108 sites at Γ, and HSE06, which has no dispersion here, relaxed the lowest few of those, and each charge's shape at the next. r²SCAN+rVV10 also tried HSE06's lowest. rev-vdW-DF2 relaxed only r²SCAN+rVV10's lowest, or failing that HSE06's. Each of these three functionals has its own lattice, which is held. Forces were brought under 0.025 eV/Å. The charges from −2 to +2 were tried. The screened hybrid is a single point on HSE06's structure. It is r²SCAN with a share of exact exchange that follows the sheet's calculated screening, from 6% at short range to 100% at long range. Spin–orbit coupling is only in the values that name it, which are single points with any moment along the normal. Each listed charge's lowest state in the main cell was tested by our DFT code's search for lower electronic states. A charged cell is corrected to a lone defect by our own form of the dielectric-slab correction (after Komsa and others, Phys. Rev. X 4, 031044), with r²SCAN+rVV10's static polarisabilities and the far atoms' potentials. VASP 6.6.1 repeated r²SCAN+rVV10's structures as single points.", "lab_check_and_known_error": "This kind missed its lab check for levels, sites and ionisation energies, and passed it for the type of doping. The levels were measured by tunnelling in Mo and W dichalcogenides on substrates, while these sheets are free, and are themselves uncertain by 0.1 to 0.35 eV. With spin–orbit shifts added, HSE06's one-electron levels missed 21 measured depths by 0.30 eV on average (14% of the gap, against a mark of 10%), mostly by being shallower, and ordered 87% of clearly different pairs rightly. Its charge transition levels missed 12 by 0.29 eV (15%), the screened hybrid's by 0.27 (14%), and both ordered only 55% rightly. HSE06 had the measured type of doping in 24 of 26 cases, and the site, shape or spin in 10 of 14, some of them measured on thicker crystals, and two hosts' ionisation energies missed by 3% on average. Before doubtful measurements were set aside those were 25 of 29, 10 of 15 and, for three hosts, 6%. No formation energy was checked against a measurement. In r²SCAN+rVV10, and mostly in Mo and W dichalcogenides, a cell about twice as large moved formation energies and levels by 0.02 eV on average (under 1% of the mean energy or gap), though a shallow carrier's can move by 0.2. In that functional VASP repeated 49 formation energies to 0.02 eV on average (0.7% of their mean size), and 99 levels to under 0.01 eV (0.3% of the gap). In 59 cases from across this kind, a search with three times the starts found an HSE06 state that was over 0.1 eV lower (4% of a typical gap) at 10 of 195 charges, by up to 0.85 eV, though at none in a Mo or W dichalcogenide.", "definitions": "A defect counts as named while its guests stay near their sites and no other atom leaves its own by most of a bond. Other defects of the same atoms, such as swaps, weren't searched in full. Charge transition levels are thermodynamic, between the lowest shapes and spins found at each charge, and include the weakly screened energy of charging a sheet in vacuum. Of the band gaps, only the screened hybrid's and G₀W₀'s have that energy too, so a level just beyond another method's edge (a negative depth) can be inside a free sheet's gap. The screened hybrid's depths can be a few tenths of an eV too large, as its gap is mostly wider than G₀W₀'s and lacks spin–orbit coupling. A substrate or a dielectric would narrow the gap, and make donors and acceptors shallower. A carrier spreads over the cell if its mean weight on the outer half of the atoms is over 60% of that on all. A charge that is only such a carrier isn't counted, and a method that doesn't hold a charge has no value for its levels. A defect that is positive at mid-gap acts as a donor, and one that is negative as an acceptor, while a neutral one may still be a deep trap. There two charges are given where a level lies within 0.1 eV, and a neutral defect's spread carrier counts as given up. The screening length is 2π times the in-plane polarisability. One-electron levels are Kohn–Sham eigenvalues above that method's valence band, aligned by the far atoms with no charge correction. They're among the ten bands on either side of the last filled one, less those that spread over the cell. Without spin or spin–orbit coupling each holds two electrons. HSE06's solid reservoirs have r²SCAN+rVV10's cells, which are scaled to its own minimum unless they hold layers, chains or molecules. In a limit that is rich in one of the host's elements, the monolayer sets the other's, and no further compound is considered. A method in which the monolayer is unstable against its elements has no such limits. Heights count from the bent sheet, and nearest atoms are in Å from the defect's middle, with z along the normal. Moments are Hirshfeld's. A small v is a vacancy.", "notes": ["Zr_Mo–v_S(+1) is counted, in r²SCAN+rVV10 and the runs that start from it, with a net spin of 1 μB.", "Zr_Mo–v_S(+1) has another spin within 0.05 eV in HSE06, so its spin is undecided.", "Zr_Mo–v_S(0) has another spin within 0.05 eV in HSE06, so its spin is undecided.", "In HSE06 the level to the charge +2 lies well inside the valence band, and isn't listed."], "host_values": {"lattice_constants_Å": {"HSE06": [3.15], "r²SCAN+rVV10": [3.172], "rev-vdW-DF2": [3.17]}, "bonds_in_HSE06_Å": {"Mo–S": [2.39]}, "band_gap_eV": {"HSE06": 2.22, "screened hybrid": 2.75, "r²SCAN+rVV10": 1.77, "rev-vdW-DF2": 1.73, "r²SCAN+rVV10 with spin–orbit coupling": 1.73, "G₀W₀ from r²SCAN, on HSE06's structure": 2.49}, "valence_band_from_the_vacuum_eV": {"HSE06": -6.38, "screened hybrid": -6.66, "r²SCAN+rVV10": -6.16, "rev-vdW-DF2": -6.16, "r²SCAN+rVV10 with spin–orbit coupling": -6.12}, "static_screening_length_in_r²SCAN+rVV10_Å": 42.2, "formation_energy_eV_per_formula_unit": {"HSE06": -2.92, "r²SCAN+rVV10": -2.78, "rev-vdW-DF2": -2.68}}, "formation_energy_when_neutral_eV": {"from hcp Zr, bcc Mo and α-S": {"HSE06": 2.31, "r²SCAN+rVV10": 2.21, "rev-vdW-DF2": 2.37, "r²SCAN+rVV10 in VASP": 2.22}, "on the two limits": "They are lower bounds, since a guest's own compounds with the host's elements may form first, which can raise them by several eV.", "Mo-rich, with Zr from hcp Zr": {"HSE06": 0.85, "r²SCAN+rVV10": 0.82, "rev-vdW-DF2": 1.04}, "S-rich, with Zr from hcp Zr": {"HSE06": -0.61, "r²SCAN+rVV10": -0.56, "rev-vdW-DF2": -0.3}}, "energy_to_part_it_into_its_two_neutral_defects_eV": {"HSE06": 0.45, "r²SCAN+rVV10": 0.34, "rev-vdW-DF2": 0.26}, "charge_with_the_Fermi_level_at_mid_gap": {"HSE06": "-1", "screened hybrid": "-1", "r²SCAN+rVV10": "-1", "rev-vdW-DF2": "-1"}, "charges_stable_within_the_gap": {"HSE06": [0, -1, -2], "screened hybrid": [1, 0, -1, -2]}, "charge_transition_levels": [{"transition": "(+1/0)", "caution": "Some of these results are doubtful; see the notes after them.", "from_the_vacuum_eV": {"HSE06": -6.45, "screened hybrid": -6.44, "r²SCAN+rVV10": -6.38, "rev-vdW-DF2": -6.39, "r²SCAN+rVV10 with spin–orbit coupling": -6.38, "r²SCAN+rVV10 in VASP": -6.39}, "above_the_valence_band_eV": {"HSE06": -0.07, "screened hybrid": 0.22, "r²SCAN+rVV10": -0.22, "rev-vdW-DF2": -0.23, "r²SCAN+rVV10 with spin–orbit coupling": -0.25}, "below_the_conduction_band_eV": {"HSE06": 2.29, "screened hybrid": 2.53, "r²SCAN+rVV10": 1.99, "rev-vdW-DF2": 1.96, "r²SCAN+rVV10 with spin–orbit coupling": 1.98}, "notes_on_the_results": {"caution": ["At the charge +1, r²SCAN+rVV10 has another shape or spin than HSE06, and rev-vdW-DF2 starts from that."]}}, {"transition": "(0/-1)", "from_the_vacuum_eV": {"HSE06": -5.47, "screened hybrid": -5.46, "r²SCAN+rVV10": -5.43, "rev-vdW-DF2": -5.5, "r²SCAN+rVV10 with spin–orbit coupling": -5.42, "r²SCAN+rVV10 in VASP": -5.43}, "above_the_valence_band_eV": {"HSE06": 0.91, "screened hybrid": 1.2, "r²SCAN+rVV10": 0.73, "rev-vdW-DF2": 0.66, "r²SCAN+rVV10 with spin–orbit coupling": 0.7}, "below_the_conduction_band_eV": {"HSE06": 1.31, "screened hybrid": 1.55, "r²SCAN+rVV10": 1.03, "rev-vdW-DF2": 1.07, "r²SCAN+rVV10 with spin–orbit coupling": 1.03}}, {"transition": "(-1/-2)", "from_the_vacuum_eV": {"HSE06": -4.47, "screened hybrid": -4.49, "r²SCAN+rVV10": -4.47, "rev-vdW-DF2": -4.55, "r²SCAN+rVV10 with spin–orbit coupling": -4.46, "r²SCAN+rVV10 in VASP": -4.48}, "above_the_valence_band_eV": {"HSE06": 1.91, "screened hybrid": 2.17, "r²SCAN+rVV10": 1.69, "rev-vdW-DF2": 1.61, "r²SCAN+rVV10 with spin–orbit coupling": 1.66}, "below_the_conduction_band_eV": {"HSE06": 0.31, "screened hybrid": 0.58, "r²SCAN+rVV10": 0.08, "rev-vdW-DF2": 0.11, "r²SCAN+rVV10 with spin–orbit coupling": 0.07}}], "agreement_of_the_methods": "HSE06, r²SCAN+rVV10 and rev-vdW-DF2 agree on the sign of the formation energy from the elements, and span 0.16 eV, or 7% of the largest. HSE06, screened hybrid, r²SCAN+rVV10 and rev-vdW-DF2 agree on its charge at mid-gap. From the vacuum, the 4 functionals' (+1/0) levels span 0.07 eV, or 3% of HSE06's gap. From the vacuum, the 4 functionals' (0/-1) levels span 0.07 eV, or 3% of HSE06's gap. From the vacuum, the 4 functionals' (-1/-2) levels span 0.08 eV, or 4% of HSE06's gap.", "states": [{"charge": 1, "method": "HSE06", "net_spin_μB": 3, "structure": "One Zr lies on a site of Mo, with 5 S at 2.47 (×2), 2.50 (×2) and 2.51 Å and 6 Mo at 3.16, 3.19, 3.23, 3.25 (×2) and 3.27 Å. A site of S is empty, and around it Mo–Mo is 3.21 Å, against 3.15 Å in the perfect sheet. The two sites are 2.38 Å apart.", "largest_moments_μB": ["Mo 0.77", "Zr 0.35", "Mo 0.34", "Mo 0.31", "Mo 0.27", "Mo 0.24", "S 0.12"], "Bader_charges_e": ["Zr +1.88"], "one_electron_levels_in_the_gap_eV": {"HSE06": ["1.33: up, empty, 68% on Mo, 28% on S", "1.90: up, empty, 60% on Mo, 33% on S, 7% on Zr", "2.15: up, empty, 69% on Mo, 26% on S, 5% on Zr", "0.51: down, empty, 63% on Mo, 29% on S, 8% on Zr", "0.78: down, empty, 56% on Mo, 34% on S, 10% on Zr", "0.95: down, empty, 55% on Mo, 33% on S, 13% on Zr", "1.95: down, empty, 71% on Mo, 27% on S"], "r²SCAN+rVV10 with spin–orbit coupling": ["0.14: empty", "0.21: empty", "0.43: empty", "0.94: empty", "1.33: empty", "1.66: empty"]}, "charge_correction_eV": 0.75, "nearest_atoms": ["Zr -0.01 -0.89 -0.06", "S 1.68 -1.85 1.53", "S -1.64 -1.86 1.55", "S 0.01 1.02 -1.62", "S -1.64 -1.91 -1.61", "S 1.68 -1.90 -1.61", "Mo -1.60 1.88 -0.11", "Mo 1.61 1.93 -0.16", "S 3.07 0.90 1.45", "S -3.08 0.92 1.49", "S 1.55 3.61 1.49", "S -1.54 3.61 1.49", "Mo -3.17 -0.90 -0.04", "Mo -1.63 -3.69 0.00", "Mo 3.23 -0.94 -0.05", "Mo 1.65 -3.70 -0.01"], "next_states_found": [{"higher_by_eV": {"HSE06": 0.01}, "net_spin_μB": 1, "structure": "One Zr lies 0.05 Å sideways from a site of Mo, with 5 S at 2.47 (×2), 2.50 (×2) and 2.52 Å and 6 Mo at 3.15, 3.18, 3.25 (×3) and 3.27 Å. A site of S is empty, and around it Mo–Mo is 3.21 Å, against 3.15 Å in the perfect sheet. The two sites are 2.39 Å apart. Its moments are opposed (a broken-symmetry state), so this isn't a true gap between multiplets."}]}, {"charge": 0, "method": "HSE06", "net_spin_μB": 2, "structure": "One Zr lies 0.05 Å sideways from a site of Mo, with 5 S at 2.46 and 2.50 (×4) Å and 6 Mo at 3.18 (×4) and 3.26 (×2) Å. A site of S is empty, and around it Mo–Mo is 3.20 Å, against 3.15 Å in the perfect sheet. The two sites are 2.39 Å apart.", "largest_moments_μB": ["Mo 0.37", "Mo 0.37", "Mo 0.31", "Mo 0.31", "Zr 0.27", "S 0.10"], "Bader_charges_e": ["Zr +1.85"], "one_electron_levels_in_the_gap_eV": {"HSE06": ["0.04: up, filled, 53% on Mo, 39% on S, 8% on Zr", "1.53: up, empty, 69% on Mo, 28% on S", "0.83: down, empty, 54% on Mo, 35% on S, 11% on Zr", "1.06: down, empty, 57% on Mo, 31% on S, 12% on Zr", "2.05: down, empty, 71% on Mo, 26% on S"], "r²SCAN+rVV10 with spin–orbit coupling": ["0.06: filled", "0.39: empty", "0.54: empty", "1.05: empty", "1.44: empty"]}, "nearest_atoms": ["Zr 0.00 -0.89 -0.07", "S -1.65 -1.86 1.53", "S 1.65 -1.86 1.54", "S 0.00 1.00 -1.64", "S 1.66 -1.92 -1.61", "S -1.66 -1.92 -1.62", "Mo 1.60 1.86 -0.13", "Mo -1.60 1.86 -0.13", "S 3.08 0.91 1.48", "S -3.08 0.91 1.47", "S -1.55 3.58 1.48", "S 1.55 3.59 1.48", "Mo 3.18 -0.91 -0.05", "Mo -3.18 -0.91 -0.05", "Mo -1.64 -3.70 -0.01", "Mo 1.64 -3.70 -0.01"], "next_states_found": [{"higher_by_eV": {"HSE06": 0.03}, "net_spin_μB": 0, "structure": "One Zr lies 0.05 Å sideways from a site of Mo, with 5 S at 2.46 and 2.50 (×4) Å and 6 Mo at 3.18 (×4) and 3.26 (×2) Å. A site of S is empty, and around it Mo–Mo is 3.21 Å, against 3.15 Å in the perfect sheet. The two sites are 2.38 Å apart. Its moments are opposed (a broken-symmetry state), so this isn't a true gap between multiplets."}]}, {"charge": -1, "method": "HSE06", "net_spin_μB": 1, "structure": "One Zr lies on a site of Mo, with 5 S at 2.48 Å and 6 Mo at 3.18 (×4) and 3.22 (×2) Å. A site of S is empty, and around it Mo–Mo is 3.18 Å, against 3.15 Å in the perfect sheet. The two sites are 2.38 Å apart.", "largest_moments_μB": ["Mo 0.32", "Mo 0.32", "Zr 0.16", "S 0.11"], "Bader_charges_e": ["Zr +1.85"], "one_electron_levels_in_the_gap_eV": {"HSE06": ["0.10: up, filled, 66% on Mo, 30% on S, 5% on Zr", "0.16: up, filled, 66% on Mo, 28% on S, 5% on Zr", "0.28: up, filled, 52% on Mo, 37% on S, 11% on Zr", "1.69: up, empty, 70% on Mo, 28% on S", "0.21: down, filled, 65% on Mo, 29% on S, 6% on Zr", "0.33: down, filled, 53% on Mo, 37% on S, 10% on Zr", "1.18: down, empty, 57% on Mo, 32% on S, 11% on Zr", "2.12: down, empty, 74% on Mo, 24% on S"], "r²SCAN+rVV10 with spin–orbit coupling": ["0.04 (×2): filled", "0.14: filled", "0.18: filled", "0.29: filled", "0.32: filled", "0.66: empty", "1.25: empty", "1.53: empty"]}, "charge_correction_eV": 0.75, "nearest_atoms": ["Zr 0.00 -0.91 -0.08", "S 1.64 -1.83 1.55", "S -1.64 -1.82 1.55", "S 1.66 -1.88 -1.64", "S -1.65 -1.88 -1.64", "S 0.00 1.01 -1.64", "Mo -1.59 1.89 -0.13", "Mo 1.59 1.89 -0.13", "S 3.07 0.93 1.47", "S -3.08 0.93 1.47", "S -1.54 3.61 1.48", "S 1.54 3.61 1.48", "Mo 3.18 -0.89 -0.05", "Mo -3.18 -0.89 -0.06", "Mo -1.60 -3.66 -0.02", "Mo 1.60 -3.66 -0.01"]}, {"charge": -2, "method": "HSE06", "net_spin_μB": 0, "structure": "One Zr lies 0.07 Å sideways from a site of Mo, with 5 S at 2.50 Å and 6 Mo at 3.11 (×2), 3.17 (×2) and 3.24 (×2) Å. A site of S is empty, and around it Mo–Mo is 3.05 Å, against 3.15 Å in the perfect sheet. The two sites are 2.39 Å apart.", "Bader_charges_e": ["Zr +1.83"], "one_electron_levels_in_the_gap_eV": {"HSE06": ["0.22: filled, 67% on Mo, 29% on S", "0.32: filled, 63% on Mo, 29% on S, 8% on Zr", "0.48 (×2): filled, 54% on Mo, 34% on S, 11% on Zr"], "r²SCAN+rVV10 with spin–orbit coupling": ["0.17 (×2): filled", "0.29 (×2): filled", "0.44 (×2): filled", "0.50 (×2): filled", "1.72 (×2): empty"]}, "charge_correction_eV": 3.07, "nearest_atoms": ["Zr 0.00 -0.88 -0.08", "S 1.63 -1.85 1.55", "S -1.63 -1.85 1.55", "Mo 1.53 1.83 -0.16", "Mo -1.53 1.83 -0.16", "S 1.64 -1.91 -1.64", "S -1.64 -1.91 -1.64", "S 0.00 0.97 -1.76", "S -3.03 0.89 1.45", "S 3.03 0.89 1.46", "S -1.51 3.56 1.47", "S 1.51 3.56 1.47", "Mo 3.17 -0.93 -0.05", "Mo -3.17 -0.93 -0.05", "Mo 1.60 -3.69 -0.01", "Mo -1.60 -3.69 -0.02"]}], "run_times": ["r²SCAN+rVV10 single point in our DFT code (48 atoms): 16 s on 4 vCPUs (AMD EPYC).", "r²SCAN+rVV10 rough relaxations of the search, up to eight in turn, in our DFT code, 18 runs (47 atoms): 56 to 1,224 s each on 4 vCPUs (AMD EPYC, Intel Xeon).", "relaxations with a learned potential, and not DFT (47 atoms): 12 s on one shared H100.", "relaxations with the learned potential PET-MAD, and not DFT (47 atoms): 170 s on 16 vCPUs (AMD EPYC).", "r²SCAN+rVV10 single point in our DFT code, 7 runs (107 to 108 atoms): 25 to 103 s each on 16 vCPUs (AMD EPYC, Intel Xeon).", "r²SCAN+rVV10 relaxation in our DFT code, 13 runs (107 atoms): 42 to 377 s each on 16 vCPUs (AMD EPYC, Intel Xeon).", "HSE06 single point in our DFT code (108 atoms): 13 s on one H200.", "HSE06 relaxation in our DFT code, 5 runs (107 atoms): 161 to 585 s each on 16 vCPUs (AMD EPYC).", "HSE06 relaxation in our DFT code, 4 runs (107 atoms): 10 to 20 s each on one H200.", "HSE06 search for a lower electronic state in our DFT code (107 atoms): 624 s on 32 vCPUs (Intel Xeon).", "r²SCAN+rVV10 search for a lower electronic state in our DFT code, 5 runs (107 atoms): 134 to 312 s each on 16 vCPUs (AMD EPYC, Intel Xeon).", "screened hybrid single point in our DFT code (108 atoms): 22 s on one H200.", "screened hybrid single point with a search for a lower electronic state in our DFT code (107 atoms): 2,983 s on 32 vCPUs (Intel Xeon).", "rev-vdW-DF2 single point in our DFT code (108 atoms): 21 s on 16 vCPUs (AMD EPYC).", "rev-vdW-DF2 relaxation with a search for a lower electronic state in our DFT code, 5 runs (107 atoms): 59 to 219 s each on 16 vCPUs (AMD EPYC, Intel Xeon).", "r²SCAN+rVV10 spin–orbit single point in our DFT code (108 atoms): 10 s on one H200.", "r²SCAN+rVV10 spin–orbit single point with a search for a lower electronic state in our DFT code (107 atoms): 446 s on 32 vCPUs (AMD EPYC).", "HSE06 search for a lower electronic state in our DFT code, 4 runs (107 atoms): 880 to 2,190 s each on 16 vCPUs (Intel Xeon).", "screened hybrid single point with a search for a lower electronic state in our DFT code, 4 runs (107 atoms): 29 to 78 s each on one H200.", "r²SCAN+rVV10 spin–orbit single point with a search for a lower electronic state in our DFT code, 4 runs (107 atoms): 17 to 32 s each on one H200."]}